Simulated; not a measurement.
{"material": "Os on GaSb(110)", "family": "semiconductors under one contact", "design": {"semiconductor": "GaSb", "face": "(110)", "contact": "Os"}, "name": "Os on GaSb(110)", "semiconductor": "GaSb", "semiconductor_face": "(110)", "contact": "Os", "contact_structure": "hcp", "contact_space_group": "P6_3/mmc", "spin": "none, so any magnetic order is left out", "terminating_element": null, "segregated_element": null, "method": "Periodic cells of alternating semiconductor and contact, each with two interfaces and its own orientation of the contact, which takes the strain. The learned potential PET-MAD chose each cell's endings and arrangement. Our DFT code then relaxed all but the semiconductor's middle in r²SCAN (PAW, 480 eV). A barrier joins r²SCAN's Fermi level to the bulk's HSE06 band edges through the electrostatic potential in that middle, with spin–orbit coupling in the valence edge. It and the interface energy are means of the cell's two interfaces. The interface energy is against the bulk semiconductor and the strained contact, whose strain energy is the learned potential's, at the chemical potentials given, which are in the middle of any range that is left free, and against the pure element for any added atoms. That with no reservoir has each cell at the potentials that favour it least, of those that the two crystals allow. A relaxation has settled once its forces are under 0.12 eV/Å and the next step promises under 0.03 eV, or once they are under 0.35 eV/Å and two steps have gained under 0.03 eV.", "check_against_measurements": {"summary": "The calculated electron barriers were compared with 84 published values, for cleanly laid metals and a few silicides on 16 semiconductors, and their difference between two semiconductors under one contact was 0.42 eV off (root mean square), or 0.38 eV without two partly finished cases. Diamond, SiC, GaN and ZnO were then set aside, as their barriers had been 0.6 to 1.2 eV off in separate checks of changing the contact, and on the other eleven it was 0.30 eV off, against 0.58 eV for predicting none, with barriers that were 0.16 eV too low on average, and nearly 0.4 eV on ZnS, ZnTe and CdTe. The difference between two contacts on one III–V crystal was worse than predicting none, and so was that between two nitrides or other such compounds on Si or Ge. On Ge, counting a later comparison, six of the seven contacts that were calculated under 0.35 eV measure 0.49 to 0.60. The ordered alloys, InAs, GaSb, AlSb, AlP, BP, BAs, BeTe, CdSe, the polar faces of CdS, compound contacts on any of these but Si and Ge, hole barriers, interface energies and the effect of changing the face are unchecked.", "properties": {"electron barrier": {"bar": "missed, with an error in a change of 0.42 eV, against a bar of 0.40 and 1.50 for predicting no change, once two partly finished cases are counted", "least_change_taken_as_resolved": "0.45 eV"}}, "failed": {"a barrier's change between two contacts on one III–V crystal": "an error in a change of 0.22 eV, against a bar of 0.40 and 0.17 for predicting no change", "a barrier's change between two nitrides or other such compounds on Si or Ge": "an error in a change of 0.36 eV, against a bar of 0.40 and 0.26 for predicting no change"}}, "notes": ["with one cell, the barrier is that of the arrangement found, and another search could give a different one", "every interface is clean and at 0 K; the search lets the outer 3 to 4 Å of each crystal mix, which for a reactive metal can take up most or all of the contact, as that may be only 11 Å thick", "the search is short and can miss the lowest arrangement, and the barriers have no image lowering or band bending", "the k-mesh is shifted to leave out the zone's centre, so states at a band's very edge aren't sampled; a negative barrier means that the Fermi level lies in the band, and its size is rough", "VASP supplied the band edges' small steps from the k-mesh to the true extrema, and the spin–orbit shift"], "caution": "Some of these results are doubtful; see the notes after them.", "electron_barrier_eV": 0.14, "hole_barrier_eV": 0.4, "hse06_band_gap_eV": 0.54, "interface_energy_J_per_m2": 1.5, "interface_energy_with_no_reservoir_J_per_m2": 1.57, "values_are": "means over the cells", "cells_without_a_result": 0, "barrier_standard_error_eV": 0.14, "barrier_standard_error_is": "from the 0.14 eV by which such a contact's cells usually scatter", "chemical_potentials_against_the_elements_eV": {"Ga": -0.23, "Sb": -0.23, "Os": 0.0}, "cells": [{"contact_face": "(0001)", "contact_strains_percent": [4.0, -1.5], "area_angstrom2": 106.4, "formula": "Ga56Os127Sb52", "electron_barrier_eV": 0.14, "hole_barrier_eV": 0.4, "interface_energy_J_per_m2": 1.5, "k_mesh": [4, 2, 1], "largest_force_eV_per_angstrom": 0.067, "relaxation_settled": true, "thickest_mixed_layer_angstrom": 0.0, "contact_atoms": 127, "contact_atoms_over_3.6_angstrom_from_the_semiconductors": 93, "structure_from_the_learned_potential": {"lattice_angstrom": [[4.336, 6.132, 0.0], [-13.008, 6.132, 0.0], [-2.981, 3.492, 45.754]], "species": ["Os", "Os", "Os", "Os", "Os", "Os", "Os", "Os", "Os", "Os", "Os", "Os", "Os", "Os", "Os", "Os", "Os", "Os", "Os", "Os", "Os", "Os", "Os", "Os", "Os", "Os", "Os", "Os", "Os", "Os", "Os", "Ga", "Ga", "Ga", "Ga", "Ga", "Ga", "Sb", "Sb", "Sb", "Sb", "Sb", "Ga", "Ga", "Sb", "Ga", "Sb", "Sb", "Ga", "Ga", "Sb", "Sb", "Sb", "Ga", "Ga", "Sb", "Ga", "Sb", "Sb", "Sb", "Sb", "Ga", "Ga", "Ga", "Ga", "Sb", "Sb", "Sb", "Sb", "Ga", "Ga", "Ga", "Ga", "Sb", "Sb", "Sb", "Sb", "Ga", "Ga", "Ga", "Ga", "Sb", "Sb", "Sb", "Sb", "Ga", "Ga", "Ga", "Ga", "Sb", "Sb", "Sb", "Sb", "Ga", "Ga", "Ga", "Ga", "Sb", "Sb", "Sb", "Sb", "Ga", "Ga", "Ga", "Ga", "Ga", "Ga", "Sb", "Sb", "Sb", "Ga", "Ga", "Sb", "Ga", "Sb", "Ga", "Sb", "Ga", "Ga", "Sb", "Sb", "Ga", "Sb", "Sb", "Ga", "Sb", "Sb", "Ga", "Ga", "Sb", "Sb", "Sb", "Sb", "Ga", "Ga", "Ga", "Ga", "Ga", "Ga", "Os", "Os", "Os", "Os", "Os", "Os", "Os", "Os", "Os", "Os", "Os", "Os", "Os", "Os", "Os", "Os", "Os", "Os", "Os", "Os", "Os", "Os", "Os", "Os", "Os", "Os", "Os", "Os", "Os", "Os", "Os", "Os", "Os", "Os", "Os", "Os", "Os", "Os", "Os", "Os", "Os", "Os", "Os", "Os", "Os", "Os", "Os", "Os", "Os", "Os", "Os", "Os", "Os", "Os", "Os", "Os", "Os", "Os", "Os", "Os", "Os", "Os", "Os", "Os", "Os", "Os", "Os", "Os", "Os", "Os", "Os", "Os", "Os", "Os", "Os", "Os", "Os", "Os", "Os", "Os", "Os", "Os", "Os", "Os", "Os", "Os", "Os", "Os", "Os", "Os", "Os", "Os", "Os", "Os", "Os", "Os"], "cartesian_positions_angstrom": [[-8.558, 9.146, -16.422], [-2.06, 6.058, -16.412], [-7.742, 11.81, -16.399], [-0.156, 4.138, -16.408], [-1.229, 8.751, -16.406], [2.547, 4.9, -16.394], [-9.352, 6.447, -16.398], [-3.955, 7.992, -16.394], [-11.245, 8.373, -16.389], [-2.869, 3.376, -16.383], [-6.649, 7.233, -16.377], [-5.84, 9.915, -16.379], [-4.755, 5.314, -16.375], [0.677, 6.833, -16.374], [-0.967, 1.44, -16.369], [-7.471, 4.534, -16.366], [-2.393, 7.636, -14.321], [-0.49, 5.691, -14.31], [-4.0, 2.254, -14.308], [-9.698, 7.984, -14.307], [-1.315, 2.986, -14.304], [-7.02, 8.811, -14.298], [-5.904, 4.146, -14.287], [-10.452, 5.338, -14.273], [-5.112, 6.913, -14.263], [-7.83, 6.115, -14.264], [-3.195, 4.928, -14.266], [0.586, 1.1, -14.257], [-4.27, 9.538, -14.253], [1.299, 3.707, -14.241], [2.218, 6.461, -14.237], [-9.006, 10.6, -14.184], [-4.828, 5.155, -12.251], [-2.578, 9.082, -12.236], [0.94, 5.285, -12.228], [-9.013, 5.039, -12.222], [-7.594, 11.734, -12.223], [-1.987, 6.138, -12.134], [-2.473, 1.996, -12.105], [-11.106, 8.307, -12.104], [-6.697, 7.44, -12.066], [-8.56, 10.746, -9.892], [-2.235, 9.172, -9.798], [-6.539, 9.04, -9.75], [0.092, 4.681, -9.727], [-2.158, 3.185, -9.697], [-4.428, 4.591, -9.673], [-8.771, 4.525, -9.656], [2.221, 3.169, -9.618], [-8.638, 12.244, -7.638], [-2.185, 7.675, -7.621], [-2.12, 1.547, -7.611], [-10.826, 7.666, -7.571], [0.016, 6.204, -7.554], [-8.71, 6.137, -7.55], [-6.538, 7.614, -7.554], [-4.341, 6.162, -7.551], [-8.672, 4.599, -5.42], [-4.336, 4.599, -5.42], [-8.672, 10.731, -5.42], [0.0, 4.599, -5.42], [-6.504, 9.198, -5.42], [-6.504, 3.066, -5.42], [-10.84, 9.198, -5.42], [-2.168, 3.066, -5.42], [-6.504, 7.665, -3.252], [-2.168, 7.665, -3.252], [-10.84, 7.665, -3.252], [-2.168, 1.533, -3.252], [-8.672, 6.132, -3.252], [-4.336, 6.132, -3.252], [0.0, 0.0, -3.252], [0.0, 6.132, -3.252], [-8.672, 4.599, -1.084], [-4.336, 4.599, -1.084], [-8.672, 10.731, -1.084], [0.0, 4.599, -1.084], [-6.504, 9.198, -1.084], [-6.504, 3.066, -1.084], [-10.84, 9.198, -1.084], [-2.168, 3.066, -1.084], [-6.504, 7.665, 1.084], [-2.168, 7.665, 1.084], [-10.84, 7.665, 1.084], [-2.168, 1.533, 1.084], [-8.672, 6.132, 1.084], [-4.336, 6.132, 1.084], [-13.008, 6.132, 1.084], [0.0, 6.132, 1.084], [-8.672, 4.599, 3.252], [-4.336, 4.599, 3.252], [-8.672, 10.731, 3.252], [0.0, 4.599, 3.252], [-6.504, 9.198, 3.252], [-6.504, 3.066, 3.252], [2.168, 3.066, 3.252], [-2.168, 3.066, 3.252], [-6.504, 7.665, 5.42], [-2.168, 7.665, 5.42], [-10.84, 7.665, 5.42], [-2.168, 1.533, 5.42], [-8.672, 6.132, 5.42], [-4.336, 6.132, 5.42], [-13.008, 6.132, 5.42], [0.0, 6.132, 5.42], [-2.196, 9.205, 7.558], [-6.531, 9.224, 7.564], [-4.342, 4.561, 7.574], [0.035, 4.586, 7.58], [-8.689, 4.605, 7.597], [-2.142, 3.062, 7.601], [-10.827, 9.161, 7.621], [-8.699, 10.751, 7.627], [0.068, 6.214, 9.659], [-2.175, 7.562, 9.645], [-4.384, 6.111, 9.705], [-6.514, 7.657, 9.718], [-8.67, 6.155, 9.751], [4.298, 6.152, 9.82], [-10.853, 7.638, 9.844], [-2.154, 1.642, 9.857], [-6.49, 9.271, 11.788], [-8.548, 4.459, 11.826], [0.074, 4.726, 11.829], [-2.119, 8.972, 11.827], [-4.487, 4.617, 11.927], [-8.747, 10.652, 11.952], [-2.138, 3.272, 12.056], [2.032, 2.953, 12.063], [-1.836, 1.451, 14.198], [-9.046, 7.535, 14.279], [-1.764, 7.638, 14.284], [-6.001, 8.348, 14.315], [1.198, 2.425, 14.369], [0.443, 5.288, 14.404], [-5.349, 5.235, 14.417], [-8.204, 4.619, 14.439], [-2.547, 4.515, 14.455], [-8.356, 11.398, 14.463], [-0.12, 1.135, 16.343], [-7.756, 8.822, 16.376], [-1.232, 5.76, 16.376], [-6.638, 4.192, 16.423], [-5.015, 9.586, 16.445], [1.478, 6.506, 16.447], [0.67, 3.79, 16.468], [-5.82, 6.833, 16.479], [-2.086, 2.971, 16.474], [-10.453, 8.029, 16.5], [-4.786, 2.27, 16.495], [-3.959, 4.946, 16.504], [-8.6, 6.076, 16.5], [-11.258, 5.327, 16.505], [-3.166, 7.638, 16.511], [-9.686, 10.678, 16.509], [-0.506, 2.651, 18.54], [-8.094, 10.331, 18.553], [-7.009, 5.722, 18.558], [-6.205, 8.423, 18.557], [0.292, 5.358, 18.556], [3.036, 6.138, 18.55], [-1.595, 7.266, 18.558], [-11.631, 6.884, 18.563], [-3.478, 9.203, 18.57], [-2.372, 4.6, 18.566], [-5.115, 3.819, 18.582], [-8.88, 7.673, 18.58], [-3.219, 1.895, 18.576], [-4.307, 6.497, 18.592], [-9.724, 4.959, 18.597], [2.183, 3.428, 18.597], [-9.634, 10.714, 20.734], [-10.451, 8.021, 20.736], [-6.936, 11.474, 20.745], [1.476, 6.488, 20.729], [0.646, 3.807, 20.735], [-0.153, 1.128, 20.737], [-1.233, 5.73, 20.741], [-2.044, 3.044, 20.732], [-3.132, 7.646, 20.742], [-3.938, 4.957, 20.741], [-0.428, 8.404, 20.742], [-5.032, 9.552, 20.74], [-5.851, 6.876, 20.74], [-6.655, 4.195, 20.747], [-7.734, 8.798, 20.738], [-8.549, 6.112, 20.741], [2.204, 3.438, 22.882], [-11.616, 6.889, 22.891], [-8.096, 10.336, 22.89], [0.31, 5.355, 22.89], [-0.507, 2.67, 22.889], [3.02, 6.122, 22.888], [-2.399, 4.587, 22.891], [-3.213, 1.904, 22.884], [-4.299, 6.502, 22.889], [-5.109, 3.821, 22.892], [-1.591, 7.268, 22.893], [-6.196, 8.42, 22.894], [-7.01, 5.737, 22.892], [-3.486, 9.186, 22.893], [-8.904, 7.655, 22.89], [-9.72, 4.97, 22.89], [-9.64, 10.707, 25.043], [-10.449, 8.027, 25.043], [-6.93, 11.475, 25.044], [1.476, 6.496, 25.042], [0.663, 3.807, 25.042], [-0.153, 1.128, 25.047], [-1.236, 5.724, 25.046], [-2.05, 3.043, 25.042], [-3.137, 7.638, 25.047], [-3.945, 4.956, 25.049], [-0.423, 8.407, 25.04], [-5.032, 9.558, 25.044], [-5.844, 6.873, 25.045], [-6.656, 4.191, 25.044], [-7.742, 8.792, 25.044], [-8.555, 6.109, 25.045], [2.213, 3.436, 27.198], [-11.615, 6.892, 27.193], [-8.097, 10.336, 27.195], [0.312, 5.352, 27.188], [-0.505, 2.67, 27.194], [3.022, 6.124, 27.194], [-2.4, 4.585, 27.204], [-3.217, 1.911, 27.203], [-4.305, 6.491, 27.196], [-5.113, 3.814, 27.196], [-1.587, 7.267, 27.194], [-6.202, 8.416, 27.195], [-7.007, 5.732, 27.19], [-3.484, 9.188, 27.196], [-8.904, 7.66, 27.197], [-9.725, 4.97, 27.192]]}, "structure_relaxed_in_r2scan": {"lattice_angstrom": [[4.336, 6.132, 0.0], [-13.008, 6.132, 0.0], [-2.974, 3.451, 45.65]], "species": ["Os", "Os", "Os", "Os", "Os", "Os", "Os", "Os", "Os", "Os", "Os", "Os", "Os", "Os", "Os", "Os", "Os", "Os", "Os", "Os", "Os", "Os", "Os", "Os", "Os", "Os", "Os", "Os", "Os", "Os", "Os", "Ga", "Ga", "Ga", "Ga", "Ga", "Ga", "Sb", "Sb", "Sb", "Sb", "Sb", "Ga", "Ga", "Sb", "Ga", "Sb", "Sb", "Ga", "Ga", "Sb", "Sb", "Sb", "Ga", "Ga", "Sb", "Ga", "Sb", "Sb", "Sb", "Sb", "Ga", "Ga", "Ga", "Ga", "Sb", "Sb", "Sb", "Sb", "Ga", "Ga", "Ga", "Ga", "Sb", "Sb", "Sb", "Sb", "Ga", "Ga", "Ga", "Ga", "Sb", "Sb", "Sb", "Sb", "Ga", "Ga", "Ga", "Ga", "Sb", "Sb", "Sb", "Sb", "Ga", "Ga", "Ga", "Ga", "Sb", "Sb", "Sb", "Sb", "Ga", "Ga", "Ga", "Ga", "Ga", "Ga", "Sb", "Sb", "Sb", "Ga", "Ga", "Sb", "Ga", "Sb", "Ga", "Sb", "Ga", "Ga", "Sb", "Sb", "Ga", "Sb", "Sb", "Ga", "Sb", "Sb", "Ga", "Ga", "Sb", "Sb", "Sb", "Sb", "Ga", "Ga", "Ga", "Ga", "Ga", "Ga", "Os", "Os", "Os", "Os", "Os", "Os", "Os", "Os", "Os", "Os", "Os", "Os", "Os", "Os", "Os", "Os", "Os", "Os", "Os", "Os", "Os", "Os", "Os", "Os", "Os", "Os", "Os", "Os", "Os", "Os", "Os", "Os", "Os", "Os", "Os", "Os", "Os", "Os", "Os", "Os", "Os", "Os", "Os", "Os", "Os", "Os", "Os", "Os", "Os", "Os", "Os", "Os", "Os", "Os", "Os", "Os", "Os", "Os", "Os", "Os", "Os", "Os", "Os", "Os", "Os", "Os", "Os", "Os", "Os", "Os", "Os", "Os", "Os", "Os", "Os", "Os", "Os", "Os", "Os", "Os", "Os", "Os", "Os", "Os", "Os", "Os", "Os", "Os", "Os", "Os", "Os", "Os", "Os", "Os", "Os", "Os"], "cartesian_positions_angstrom": [[-8.56, 9.17, -16.399], [-2.051, 6.085, -16.386], [-7.725, 11.84, -16.378], [-0.164, 4.149, -16.367], [-1.227, 8.766, -16.378], [2.538, 4.909, -16.381], [-9.35, 6.483, -16.375], [-3.958, 8.008, -16.366], [-11.234, 8.405, -16.343], [-2.857, 3.406, -16.352], [-6.648, 7.256, -16.351], [-5.846, 9.938, -16.344], [-4.754, 5.336, -16.358], [0.676, 6.854, -16.35], [-0.952, 1.462, -16.32], [-7.459, 4.564, -16.342], [-2.406, 7.644, -14.31], [-0.498, 5.721, -14.297], [-4.005, 2.278, -14.296], [-9.71, 8.0, -14.281], [-1.333, 2.974, -14.269], [-7.01, 8.803, -14.274], [-5.881, 4.161, -14.278], [-10.435, 5.366, -14.257], [-5.116, 6.914, -14.257], [-7.829, 6.138, -14.248], [-3.21, 4.975, -14.254], [0.605, 1.147, -14.227], [-4.262, 9.561, -14.249], [1.279, 3.724, -14.203], [2.209, 6.466, -14.23], [-8.998, 10.615, -14.197], [-4.84, 5.176, -12.218], [-2.557, 9.084, -12.225], [0.924, 5.32, -12.207], [-9.005, 4.989, -12.203], [-7.562, 11.772, -12.225], [-2.011, 6.148, -12.105], [-2.531, 1.991, -12.078], [-11.052, 8.34, -12.062], [-6.688, 7.441, -12.041], [-8.564, 10.751, -9.91], [-2.233, 9.145, -9.8], [-6.566, 9.023, -9.709], [0.099, 4.686, -9.717], [-2.137, 3.187, -9.681], [-4.422, 4.566, -9.668], [-8.777, 4.493, -9.641], [2.214, 3.17, -9.583], [-8.637, 12.226, -7.648], [-2.193, 7.677, -7.602], [-2.119, 1.536, -7.599], [-10.828, 7.655, -7.549], [0.001, 6.207, -7.55], [-8.727, 6.113, -7.56], [-6.542, 7.583, -7.529], [-4.33, 6.144, -7.56], [-8.672, 4.599, -5.42], [-4.336, 4.599, -5.42], [-8.672, 10.731, -5.42], [0.0, 4.599, -5.42], [-6.504, 9.198, -5.42], [-6.504, 3.066, -5.42], [-10.84, 9.198, -5.42], [-2.168, 3.066, -5.42], [-6.504, 7.665, -3.252], [-2.168, 7.665, -3.252], [-10.84, 7.665, -3.252], [-2.168, 1.533, -3.252], [-8.672, 6.132, -3.252], [-4.336, 6.132, -3.252], [0.0, 0.0, -3.252], [0.0, 6.132, -3.252], [-8.672, 4.599, -1.084], [-4.336, 4.599, -1.084], [-8.672, 10.731, -1.084], [0.0, 4.599, -1.084], [-6.504, 9.198, -1.084], [-6.504, 3.066, -1.084], [-10.84, 9.198, -1.084], [-2.168, 3.066, -1.084], [-6.504, 7.665, 1.084], [-2.168, 7.665, 1.084], [-10.84, 7.665, 1.084], [-2.168, 1.533, 1.084], [-8.672, 6.132, 1.084], [-4.336, 6.132, 1.084], [-13.008, 6.132, 1.084], [0.0, 6.132, 1.084], [-8.672, 4.599, 3.252], [-4.336, 4.599, 3.252], [-8.672, 10.731, 3.252], [0.0, 4.599, 3.252], [-6.504, 9.198, 3.252], [-6.504, 3.066, 3.252], [2.168, 3.066, 3.252], [-2.168, 3.066, 3.252], [-6.504, 7.665, 5.42], [-2.168, 7.665, 5.42], [-10.84, 7.665, 5.42], [-2.168, 1.533, 5.42], [-8.672, 6.132, 5.42], [-4.336, 6.132, 5.42], [-13.008, 6.132, 5.42], [0.0, 6.132, 5.42], [-2.228, 9.2, 7.566], [-6.577, 9.254, 7.556], [-4.363, 4.544, 7.548], [0.04, 4.621, 7.592], [-8.711, 4.612, 7.598], [-2.136, 3.073, 7.627], [-10.849, 9.156, 7.627], [-8.742, 10.781, 7.636], [0.102, 6.29, 9.65], [-2.221, 7.517, 9.603], [-4.471, 6.123, 9.641], [-6.568, 7.692, 9.686], [-8.689, 6.141, 9.77], [4.234, 6.167, 9.852], [-10.889, 7.615, 9.825], [-2.159, 1.762, 9.933], [-6.574, 9.278, 11.784], [-8.626, 4.447, 11.85], [0.076, 4.808, 11.804], [-2.22, 8.932, 11.767], [-4.691, 4.657, 11.836], [-8.843, 10.63, 11.969], [-2.258, 3.572, 12.101], [1.92, 2.928, 12.034], [-1.804, 1.457, 14.236], [-9.028, 7.527, 14.283], [-1.74, 7.707, 14.281], [-6.017, 8.353, 14.309], [1.223, 2.411, 14.379], [0.438, 5.276, 14.412], [-5.3, 5.244, 14.406], [-8.218, 4.63, 14.448], [-2.501, 4.43, 14.472], [-8.292, 11.359, 14.448], [-0.114, 1.109, 16.421], [-7.742, 8.789, 16.403], [-1.216, 5.735, 16.397], [-6.627, 4.181, 16.441], [-5.004, 9.557, 16.46], [1.499, 6.478, 16.474], [0.701, 3.775, 16.475], [-5.803, 6.822, 16.479], [-2.059, 2.944, 16.514], [-10.434, 8.014, 16.519], [-4.755, 2.237, 16.498], [-3.935, 4.928, 16.502], [-8.563, 6.071, 16.513], [-11.254, 5.31, 16.503], [-3.129, 7.613, 16.513], [-9.629, 10.677, 16.496], [-0.476, 2.654, 18.564], [-8.071, 10.319, 18.558], [-6.98, 5.715, 18.561], [-6.181, 8.395, 18.559], [0.31, 5.334, 18.559], [3.05, 6.1, 18.566], [-1.575, 7.251, 18.566], [-11.595, 6.862, 18.575], [-3.46, 9.171, 18.562], [-2.363, 4.575, 18.564], [-5.088, 3.79, 18.568], [-8.865, 7.644, 18.584], [-3.202, 1.877, 18.594], [-4.276, 6.484, 18.585], [-9.705, 4.95, 18.588], [2.234, 3.438, 18.594], [-9.606, 10.708, 20.711], [-10.425, 8.013, 20.705], [-6.907, 11.465, 20.715], [1.495, 6.47, 20.706], [0.678, 3.804, 20.705], [-0.13, 1.115, 20.703], [-1.216, 5.717, 20.707], [-2.024, 3.035, 20.7], [-3.108, 7.632, 20.713], [-3.924, 4.939, 20.705], [-0.408, 8.394, 20.706], [-5.01, 9.538, 20.699], [-5.823, 6.866, 20.712], [-6.63, 4.184, 20.703], [-7.711, 8.787, 20.704], [-8.525, 6.1, 20.712], [2.224, 3.428, 22.859], [-11.598, 6.875, 22.865], [-8.073, 10.324, 22.86], [0.328, 5.344, 22.859], [-0.485, 2.663, 22.857], [3.038, 6.11, 22.864], [-2.384, 4.574, 22.861], [-3.198, 1.893, 22.88], [-4.282, 6.482, 22.86], [-5.093, 3.804, 22.865], [-1.572, 7.256, 22.864], [-6.178, 8.404, 22.871], [-6.991, 5.72, 22.861], [-3.469, 9.172, 22.866], [-8.888, 7.64, 22.866], [-9.703, 4.954, 22.86], [-9.618, 10.696, 24.995], [-10.43, 8.014, 25.003], [-6.91, 11.461, 25.003], [1.493, 6.482, 25.002], [0.679, 3.794, 24.998], [-0.133, 1.118, 25.008], [-1.224, 5.709, 25.009], [-2.026, 3.033, 25.0], [-3.121, 7.62, 25.005], [-3.927, 4.943, 25.012], [-0.411, 8.389, 24.995], [-5.012, 9.541, 24.999], [-5.826, 6.858, 25.0], [-6.636, 4.18, 24.999], [-7.721, 8.778, 24.992], [-8.536, 6.093, 25.002], [2.225, 3.423, 27.166], [-11.606, 6.874, 27.169], [-8.088, 10.315, 27.153], [0.32, 5.33, 27.138], [-0.488, 2.648, 27.156], [3.039, 6.105, 27.148], [-2.388, 4.576, 27.169], [-3.205, 1.892, 27.165], [-4.295, 6.463, 27.162], [-5.099, 3.801, 27.153], [-1.583, 7.241, 27.152], [-6.19, 8.395, 27.16], [-6.995, 5.711, 27.154], [-3.468, 9.168, 27.16], [-8.892, 7.638, 27.162], [-9.713, 4.948, 27.152]]}}], "notes_on_the_results": {"notes": ["at electron barriers under 0.20 eV the Fermi level is inside r²SCAN's own conduction band, whose electrons may hold the barrier up", "the search could add or remove atoms at the chemical potentials given, as if from a reservoir, and the interface energy includes what that gained; had the two crystals been their only source, with pure elements left over, the same cells would give 1.57 J/m², or less if those elements reacted in turn", "the calculated gap is 0.2 to 0.4 eV narrower than the measured one"]}, "run_times": ["structure search with the learned potential PET-MAD, 7 runs (105 to 235 atoms): 721 to 1,613 s each on 16 vCPUs (AMD EPYC, Intel Xeon).", "r²SCAN relaxation in our DFT code (235 atoms): 482 s on 60 vCPUs (AMD EPYC).", "r²SCAN single point in our DFT code (235 atoms): 679 s on 60 vCPUs (AMD EPYC)."]}